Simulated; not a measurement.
{"material": "amorphous Si₀.₉Ga₀.₁O₁.₄₂N₀.₃₅ on 4H-SiC", "family": "amorphous insulators on GaN and silicon carbide", "design": {"channel": "4H-SiC", "host": "Si", "guest": "Ga", "share": 0.1, "nitrogen": 0.2}, "what": "one periodic stack of amorphous Si₀.₉Ga₀.₁O₁.₄₂N₀.₃₅ and 4H-SiC(0001), with two interfaces", "formula": "Ga4C120H24N16O66Si156", "method": "Quenched from the melt with the learned potential PET-MAD, and partly relaxed in r²SCAN with the channel's inner planes held. The barriers use this stack's line-up, HSE06 edges for the channel, and dielectric-dependent PBE0 edges for the vibrating glass. The channel is two mirrored halves, whose backs are capped with hydrogen and face each other across a gap.", "check_against_measurements": {"summary": "Barriers for holes were compared with 18 photoemission values from three groups, mostly of simple oxides on GaN. A change of insulator within one group's values was 0.63 eV off, against 1.03 eV for predicting no change, but among the metal oxides alone it was hardly better than predicting no change. Barriers for electrons failed the same check (1.6 eV off, no better than no change), and oxynitrides, the interface's own dipole and the other properties are unchecked.", "properties": {"barrier for holes": {"bar": "missed, with an error in a change of 0.63 eV, where 0.5 was allowed and predicting no change gives 1.03", "least_change_taken_as_resolved": "0.65 eV"}}, "failed": {"barrier for electrons": "an error in a change of 1.63 eV, against a bar of 0.50 and 1.60 for predicting no change"}}, "known_limit": "Against 12 measured cases on GaN and SiC, ten of this method's conduction edges were within about 0.8 eV, as often high as low. MgO's was about 3 eV too low, and that of an oxide of Al and Ti 1.5 eV too high. So a change in the barrier for electrons between insulators was no better than predicting none.", "caveats": ["By our own rule, a cell is partly crystallised if its cations' strongest Bragg peak is over half a perfect crystal's. Glassy ones have 0.15 to 0.4 of it, and some lie between.", "The hybrid's gaps of these glasses can miss those of real films by about 2 eV either way. Silica's is 9.9 eV against a measured 8.9 (Afanas'ev and Stesmans, 2000), and MgO's barriers on GaN are 2.3 eV for holes and 0.1 for electrons, against a measured 1.2 and 2.8 (Supardan and colleagues, 2019)."], "against_photoemission": "This very pair wasn't compared. In the check's SiO₂ on 4H-SiC, the insulator's conduction edge over the channel's valence edge is 0.13 eV above one group's measured value, and the barrier for holes is 0.88 eV above one group's measured value. Nitrogen moves the valence edge, and this design may miss by another amount.", "quench_ps": 13.8, "partly_crystallised": false, "strongest_bragg_peak_of_the_cations": 0.208, "barriers_ev": {"electrons": 3.683, "holes": 0.57}, "r2scan_gap_at_one_k_point_ev": 0.276, "largest_force_left_ev_angstrom": 0.037, "structure_from_learned_potential": {"lattice_angstrom": [[9.228, 5.328, 0.0], [-9.228, 5.328, 0.0], [0.0, 0.0, 45.824]], "sites_fractional": [["Si", 0.0031, 0.5058, 0.5953], ["Si", 0.1683, 0.8405, 0.598], ["Si", 0.9993, 0.0013, 0.6007], ["Si", 0.1615, 0.336, 0.5984], ["Si", 0.3387, 0.668, 0.5955], ["Si", 0.3338, 0.1674, 0.5954], ["Si", 0.4945, 0.4989, 0.5947], ["Si", 0.6714, 0.8331, 0.6006], ["Si", 0.4929, 0.994, 0.5983], ["Si", 0.6649, 0.3373, 0.5963], ["Si", 0.8349, 0.6641, 0.6003], ["Si", 0.8372, 0.1723, 0.598], ["C", 0.1723, 0.6741, 0.5842], ["C", 0.3332, 0.0018, 0.583], ["C", 0.1644, 0.1678, 0.5858], ["C", 0.3292, 0.4971, 0.5827], ["C", 0.5061, 0.8352, 0.5845], ["C", 0.4992, 0.3353, 0.5825], ["C", 0.6674, 0.6649, 0.5859], ["C", 0.8343, 0.0017, 0.5858], ["C", 0.6638, 0.1663, 0.5864], ["C", 0.8328, 0.5015, 0.5839], ["C", 0.9973, 0.8334, 0.586], ["C", 0.0002, 0.3365, 0.583], ["Si", 0.168, 0.6686, 0.5428], ["Si", 0.3332, 0.9998, 0.5424], ["Si", 0.1653, 0.1664, 0.5435], ["Si", 0.3321, 0.4988, 0.542], ["Si", 0.5019, 0.8342, 0.5432], ["Si", 0.5, 0.3338, 0.5418], ["Si", 0.6673, 0.6668, 0.5435], ["Si", 0.8335, 0.0, 0.5439], ["Si", 0.6661, 0.1662, 0.5436], ["Si", 0.8329, 0.5006, 0.5427], ["Si", 0.999, 0.8333, 0.5438], ["Si", 0.0003, 0.3335, 0.5425], ["C", 0.1667, 0.5, 0.5295], ["C", 0.3333, 0.8333, 0.5295], ["C", 0.1667, 1.0, 0.5295], ["C", 0.3333, 0.3333, 0.5295], ["C", 0.5, 0.6667, 0.5295], ["C", 0.5, 0.1667, 0.5295], ["C", 0.6667, 0.5, 0.5295], ["C", 0.8333, 0.8333, 0.5295], ["C", 0.6667, 1.0, 0.5295], ["C", 0.8333, 0.3333, 0.5295], ["C", 0.0, 0.6667, 0.5295], ["C", 0.0, 0.1667, 0.5295], ["Si", 0.1667, 0.5, 0.4881], ["Si", 0.3333, 0.8333, 0.4881], ["Si", 0.1667, 1.0, 0.4881], ["Si", 0.3333, 0.3333, 0.4881], ["Si", 0.5, 0.6667, 0.4881], ["Si", 0.5, 0.1667, 0.4881], ["Si", 0.6667, 0.5, 0.4881], ["Si", 0.8333, 0.8333, 0.4881], ["Si", 0.6667, 1.0, 0.4881], ["Si", 0.8333, 0.3333, 0.4881], ["Si", 0.0, 0.6667, 0.4881], ["Si", 0.0, 0.1667, 0.4881], ["C", 0.1667, 0.6667, 0.4744], ["C", 0.3333, 0.0, 0.4744], ["C", 0.1667, 0.1667, 0.4744], ["C", 0.3333, 0.5, 0.4744], ["C", 0.5, 0.8333, 0.4744], ["C", 0.5, 0.3333, 0.4744], ["C", 0.6667, 0.6667, 0.4744], ["C", 0.8333, 0.0, 0.4744], ["C", 0.6667, 0.1667, 0.4744], ["C", 0.8333, 0.5, 0.4744], ["C", 0.0, 0.8333, 0.4744], ["C", 0.0, 0.3333, 0.4744], ["Si", 0.1667, 0.6667, 0.4332], ["Si", 0.3333, 0.0, 0.4332], ["Si", 0.1667, 0.1667, 0.4332], ["Si", 0.3333, 0.5, 0.4332], ["Si", 0.5, 0.8333, 0.4332], ["Si", 0.5, 0.3333, 0.4332], ["Si", 0.6667, 0.6667, 0.4332], ["Si", 0.8333, 0.0, 0.4332], ["Si", 0.6667, 0.1667, 0.4332], ["Si", 0.8333, 0.5, 0.4332], ["Si", 0.0, 0.8333, 0.4332], ["Si", 0.0, 0.3333, 0.4332], ["C", 1.0, 0.5, 0.4196], ["C", 0.1667, 0.8333, 0.4196], ["C", 0.0, 0.0, 0.4196], ["C", 0.1667, 0.3333, 0.4196], ["C", 0.3333, 0.6667, 0.4196], ["C", 0.3333, 0.1667, 0.4196], ["C", 0.5, 0.5, 0.4196], ["C", 0.6667, 0.8333, 0.4196], ["C", 0.5, 1.0, 0.4196], ["C", 0.6667, 0.3333, 0.4196], ["C", 0.8333, 0.6667, 0.4196], ["C", 0.8333, 0.1667, 0.4196], ["Si", 1.0, 0.5, 0.3782], ["Si", 0.1667, 0.8333, 0.3782], ["Si", 0.0, 0.0, 0.3782], ["Si", 0.1667, 0.3333, 0.3782], ["Si", 0.3333, 0.6667, 0.3782], ["Si", 0.3333, 0.1667, 0.3782], ["Si", 0.5, 0.5, 0.3782], ["Si", 0.6667, 0.8333, 0.3782], ["Si", 0.5, 1.0, 0.3782], ["Si", 0.6667, 0.3333, 0.3782], ["Si", 0.8333, 0.6667, 0.3782], ["Si", 0.8333, 0.1667, 0.3782], ["C", 0.1667, 0.6667, 0.3645], ["C", 0.3333, 0.0, 0.3645], ["C", 0.1667, 0.1667, 0.3645], ["C", 0.3333, 0.5, 0.3645], ["C", 0.5, 0.8333, 0.3645], ["C", 0.5, 0.3333, 0.3645], ["C", 0.6667, 0.6667, 0.3645], ["C", 0.8333, 0.0, 0.3645], ["C", 0.6667, 0.1667, 0.3645], ["C", 0.8333, 0.5, 0.3645], ["C", 0.0, 0.8333, 0.3645], ["C", 0.0, 0.3333, 0.3645], ["H", 0.1667, 0.6667, 0.3411], ["H", 0.3333, 0.0, 0.3411], ["H", 0.1667, 0.1667, 0.3411], ["H", 0.3333, 0.5, 0.3411], ["H", 0.5, 0.8333, 0.3411], ["H", 0.5, 0.3333, 0.3411], ["H", 0.6667, 0.6667, 0.3411], ["H", 0.8333, 0.0, 0.3411], ["H", 0.6667, 0.1667, 0.3411], ["H", 0.8333, 0.5, 0.3411], ["H", 0.0, 0.8333, 0.3411], ["H", 0.0, 0.3333, 0.3411], ["Si", 0.0035, 0.499, 0.9968], ["Si", 0.163, 0.8357, 0.0061], ["Si", 0.9992, 0.0194, 0.995], ["Si", 0.1716, 0.3389, 0.0], ["Si", 0.337, 0.6701, 0.0006], ["Si", 0.3309, 0.1715, 0.0015], ["Si", 0.4969, 0.5049, 0.001], ["Si", 0.6685, 0.8395, 0.9989], ["Si", 0.4986, 0.0039, 0.0023], ["Si", 0.6632, 0.3322, 0.0023], ["Si", 0.823, 0.6568, 0.9963], ["Si", 0.8318, 0.1694, 0.0005], ["C", 0.1661, 0.6685, 0.0122], ["C", 0.3296, 0.0021, 0.0149], ["C", 0.1674, 0.1711, 0.0138], ["C", 0.3335, 0.5047, 0.0157], ["C", 0.5006, 0.8375, 0.0134], ["C", 0.4996, 0.3377, 0.0144], ["C", 0.6679, 0.6699, 0.0125], ["C", 0.8317, 0.0031, 0.0137], ["C", 0.6656, 0.1691, 0.015], ["C", 0.8353, 0.4997, 0.0117], ["C", 0.9936, 0.8356, 0.0076], ["C", 0.0023, 0.3364, 0.0129], ["Si", 0.1664, 0.6659, 0.0551], ["Si", 0.3328, 0.0004, 0.0562], ["Si", 0.1661, 0.1677, 0.0548], ["Si", 0.3335, 0.5005, 0.0557], ["Si", 0.5009, 0.8339, 0.055], ["Si", 0.4997, 0.3345, 0.0555], ["Si", 0.6673, 0.6674, 0.0544], ["Si", 0.8335, 0.0008, 0.0545], ["Si", 0.667, 0.1671, 0.0558], ["Si", 0.8339, 0.4998, 0.0544], ["Si", 0.9979, 0.834, 0.0542], ["Si", 0.0005, 0.334, 0.0545], ["C", 0.1667, 0.5, 0.0686], ["C", 0.3333, 0.8333, 0.0686], ["C", 0.1667, 1.0, 0.0686], ["C", 0.3333, 0.3333, 0.0686], ["C", 0.5, 0.6667, 0.0686], ["C", 0.5, 0.1667, 0.0686], ["C", 0.6667, 0.5, 0.0686], ["C", 0.8333, 0.8333, 0.0686], ["C", 0.6667, 1.0, 0.0686], ["C", 0.8333, 0.3333, 0.0686], ["C", 0.0, 0.6667, 0.0686], ["C", 0.0, 0.1667, 0.0686], ["Si", 0.1667, 0.5, 0.1099], ["Si", 0.3333, 0.8333, 0.1099], ["Si", 0.1667, 1.0, 0.1099], ["Si", 0.3333, 0.3333, 0.1099], ["Si", 0.5, 0.6667, 0.1099], ["Si", 0.5, 0.1667, 0.1099], ["Si", 0.6667, 0.5, 0.1099], ["Si", 0.8333, 0.8333, 0.1099], ["Si", 0.6667, 1.0, 0.1099], ["Si", 0.8333, 0.3333, 0.1099], ["Si", 0.0, 0.6667, 0.1099], ["Si", 0.0, 0.1667, 0.1099], ["C", 0.1667, 0.6667, 0.1237], ["C", 0.3333, 0.0, 0.1237], ["C", 0.1667, 0.1667, 0.1237], ["C", 0.3333, 0.5, 0.1237], ["C", 0.5, 0.8333, 0.1237], ["C", 0.5, 0.3333, 0.1237], ["C", 0.6667, 0.6667, 0.1237], ["C", 0.8333, 0.0, 0.1237], ["C", 0.6667, 0.1667, 0.1237], ["C", 0.8333, 0.5, 0.1237], ["C", 0.0, 0.8333, 0.1237], ["C", 0.0, 0.3333, 0.1237], ["Si", 0.1667, 0.6667, 0.1648], ["Si", 0.3333, 0.0, 0.1648], ["Si", 0.1667, 0.1667, 0.1648], ["Si", 0.3333, 0.5, 0.1648], ["Si", 0.5, 0.8333, 0.1648], ["Si", 0.5, 0.3333, 0.1648], ["Si", 0.6667, 0.6667, 0.1648], ["Si", 0.8333, 0.0, 0.1648], ["Si", 0.6667, 0.1667, 0.1648], ["Si", 0.8333, 0.5, 0.1648], ["Si", 0.0, 0.8333, 0.1648], ["Si", 0.0, 0.3333, 0.1648], ["C", 1.0, 0.5, 0.1785], ["C", 0.1667, 0.8333, 0.1785], ["C", 0.0, 0.0, 0.1785], ["C", 0.1667, 0.3333, 0.1785], ["C", 0.3333, 0.6667, 0.1785], ["C", 0.3333, 0.1667, 0.1785], ["C", 0.5, 0.5, 0.1785], ["C", 0.6667, 0.8333, 0.1785], ["C", 0.5, 1.0, 0.1785], ["C", 0.6667, 0.3333, 0.1785], ["C", 0.8333, 0.6667, 0.1785], ["C", 0.8333, 0.1667, 0.1785], ["Si", 1.0, 0.5, 0.2198], ["Si", 0.1667, 0.8333, 0.2198], ["Si", 0.0, 0.0, 0.2198], ["Si", 0.1667, 0.3333, 0.2198], ["Si", 0.3333, 0.6667, 0.2198], ["Si", 0.3333, 0.1667, 0.2198], ["Si", 0.5, 0.5, 0.2198], ["Si", 0.6667, 0.8333, 0.2198], ["Si", 0.5, 1.0, 0.2198], ["Si", 0.6667, 0.3333, 0.2198], ["Si", 0.8333, 0.6667, 0.2198], ["Si", 0.8333, 0.1667, 0.2198], ["C", 0.1667, 0.6667, 0.2335], ["C", 0.3333, 0.0, 0.2335], ["C", 0.1667, 0.1667, 0.2335], ["C", 0.3333, 0.5, 0.2335], ["C", 0.5, 0.8333, 0.2335], ["C", 0.5, 0.3333, 0.2335], ["C", 0.6667, 0.6667, 0.2335], ["C", 0.8333, 0.0, 0.2335], ["C", 0.6667, 0.1667, 0.2335], ["C", 0.8333, 0.5, 0.2335], ["C", 0.0, 0.8333, 0.2335], ["C", 0.0, 0.3333, 0.2335], ["H", 0.1667, 0.6667, 0.2569], ["H", 0.3333, 0.0, 0.2569], ["H", 0.1667, 0.1667, 0.2569], ["H", 0.3333, 0.5, 0.2569], ["H", 0.5, 0.8333, 0.2569], ["H", 0.5, 0.3333, 0.2569], ["H", 0.6667, 0.6667, 0.2569], ["H", 0.8333, 0.0, 0.2569], ["H", 0.6667, 0.1667, 0.2569], ["H", 0.8333, 0.5, 0.2569], ["H", 0.0, 0.8333, 0.2569], ["H", 0.0, 0.3333, 0.2569], ["Si", 0.4895, 0.3299, 0.6456], ["N", 0.5287, 0.9947, 0.7357], ["O", 0.0305, 0.7513, 0.8712], ["O", 0.6381, 0.6028, 0.6832], ["Si", 0.5294, 0.0059, 0.6989], ["O", 0.861, 0.6153, 0.8281], ["O", 0.6805, 0.3385, 0.8204], ["O", 0.8222, 0.1789, 0.9653], ["O", 0.6456, 0.747, 0.9107], ["O", 0.3435, 0.3166, 0.8912], ["O", 0.713, 0.8182, 0.7349], ["Si", 0.0234, 0.0373, 0.6723], ["N", 0.8038, 0.8131, 0.8567], ["N", 0.1938, 0.4335, 0.8643], ["Si", 0.4349, 0.9615, 0.9044], ["O", 0.246, 0.738, 0.6692], ["Ga", 0.8884, 0.5111, 0.6581], ["N", 0.1605, 0.3605, 0.6371], ["Si", 0.3213, 0.5046, 0.648], ["N", 0.2611, 0.8535, 0.9057], ["O", 0.181, 0.8725, 0.6334], ["O", 0.3118, 0.8424, 0.7747], ["O", 0.5041, 0.9727, 0.8721], ["Ga", 0.3397, 0.0081, 0.7908], ["O", 0.8348, 0.5028, 0.7779], ["Si", 0.3421, 0.5152, 0.9512], ["O", 0.6467, 0.3597, 0.6325], ["O", 0.9884, 0.1656, 0.6787], ["O", 0.7255, 0.8865, 0.7913], ["O", 0.6364, 0.3162, 0.9647], ["Si", 0.6157, 0.4627, 0.6998], ["O", 0.1908, 0.1025, 0.6799], ["Si", 0.8734, 0.6957, 0.8584], ["O", 0.8748, 0.7028, 0.7374], ["Si", 0.6837, 0.9952, 0.8083], ["Si", 0.9919, 0.2873, 0.6574], ["O", 0.2022, 0.3719, 0.965], ["O", 0.3377, 0.554, 0.6816], ["N", 0.7033, 0.1239, 0.7864], ["Si", 0.4581, 0.3058, 0.7521], ["O", 0.7988, 0.0535, 0.8353], ["N", 0.4741, 0.3192, 0.6815], ["O", 0.3051, 0.7146, 0.7243], ["Si", 0.659, 0.8808, 0.9294], ["O", 0.1317, 0.2209, 0.7924], ["O", 0.3618, 0.6505, 0.6301], ["Si", 0.922, 0.1418, 0.9422], ["O", 0.8079, 0.0204, 0.9196], ["O", 0.3461, 0.1927, 0.7281], ["N", 0.9435, 0.385, 0.6794], ["Si", 0.3435, 0.1499, 0.6947], ["O", 0.788, 0.6063, 0.961], ["Ga", 0.7694, 0.7627, 0.664], ["O", 0.3412, 0.6566, 0.9652], ["O", 0.3844, 0.3804, 0.7701], ["Si", 0.5094, 0.2451, 0.8326], ["O", 0.4817, 0.5101, 0.9654], ["Si", 0.4139, 0.8999, 0.8425], ["Si", 0.1608, 0.7248, 0.8829], ["Si", 0.7896, 0.3015, 0.7], ["O", 0.5213, 0.8783, 0.8209], ["O", 0.5763, 0.4194, 0.9206], ["O", 0.84, 0.654, 0.6375], ["O", 0.6711, 0.6341, 0.7776], ["Si", 0.0663, 0.0492, 0.7841], ["O", 0.5129, 0.202, 0.768], ["Si", 0.1793, 0.5329, 0.8351], ["O", 0.3982, 0.3066, 0.8212], ["O", 0.4576, 0.4666, 0.6334], ["N", 0.2537, 0.7184, 0.849], ["O", 0.0186, 0.1014, 0.8662], ["Si", 0.4794, 0.1572, 0.9516], ["O", 0.349, 0.173, 0.966], ["Si", 0.3142, 0.9007, 0.6553], ["O", 0.0007, 0.0017, 0.6366], ["Si", 0.717, 0.4624, 0.94], ["O", 0.4968, 0.5894, 0.8678], ["O", 0.6646, 0.8407, 0.9638], ["O", 0.021, 0.5047, 0.9611], ["O", 0.5092, 0.8526, 0.6859], ["O", 0.4561, 0.9623, 0.6331], ["Si", 0.8793, 0.8574, 0.7293], ["O", 0.4791, 0.7292, 0.7634], ["Ga", 0.0499, 0.2656, 0.8826], ["O", 0.3609, 0.1849, 0.6309], ["Si", 0.7566, 0.5719, 0.7586], ["N", 0.6118, 0.445, 0.7361], ["O", 0.9831, 0.9682, 0.814], ["O", 0.2009, 0.0302, 0.7762], ["Si", 0.4775, 0.2859, 0.8977], ["N", 0.4129, 0.056, 0.8277], ["Si", 0.6641, 0.6922, 0.8793], ["O", 0.7429, 0.5924, 0.8813], ["O", 0.5424, 0.2845, 0.8666], ["Si", 0.3492, 0.7091, 0.6913], ["Si", 0.6432, 0.7648, 0.7676], ["O", 0.7565, 0.2741, 0.7344], ["O", 0.0088, 0.5201, 0.63], ["Si", 0.3466, 0.4711, 0.8837], ["Si", 0.2946, 0.3512, 0.801], ["O", 0.6865, 0.8211, 0.6356], ["O", 0.8268, 0.4309, 0.9226], ["N", 0.9111, 0.8861, 0.6913], ["N", 0.4718, 0.1399, 0.9157], ["N", 0.3809, 0.0169, 0.6847], ["Si", 0.6365, 0.1488, 0.7574], ["O", 0.7564, 0.4412, 0.6902], ["O", 0.0027, 0.4727, 0.823], ["N", 0.9966, 0.2952, 0.9196], ["O", 0.8641, 0.1993, 0.6329], ["N", 0.0049, 0.0697, 0.961], ["Si", 0.9023, 0.9868, 0.8433], ["Si", 0.847, 0.4714, 0.8133], ["O", 0.9758, 0.9885, 0.7523], ["O", 0.6721, 0.147, 0.6855], ["O", 0.3417, 0.5293, 0.9168], ["O", 0.2695, 0.4879, 0.8104], ["Si", 0.9895, 0.4511, 0.926], ["Si", 0.4075, 0.8217, 0.751], ["O", 0.0809, 0.5674, 0.9009], ["O", 0.4918, 0.0293, 0.9676], ["O", 0.5291, 0.9107, 0.9241]]}, "structure_after_r2scan": {"lattice_angstrom": [[9.228, 5.328, 0.0], [-9.228, 5.328, 0.0], [0.0, 0.0, 45.824]], "sites_fractional": [["Si", 0.003, 0.5039, 0.5959], ["Si", 0.1688, 0.838, 0.5984], ["Si", 0.9998, 0.999, 0.6009], ["Si", 0.1616, 0.3339, 0.5985], ["Si", 0.3389, 0.666, 0.5958], ["Si", 0.3338, 0.1652, 0.5957], ["Si", 0.4949, 0.497, 0.5951], ["Si", 0.6717, 0.8306, 0.601], ["Si", 0.4931, 0.9915, 0.5985], ["Si", 0.6647, 0.3348, 0.5967], ["Si", 0.8352, 0.6621, 0.6008], ["Si", 0.8374, 0.1699, 0.5984], ["C", 0.1723, 0.6717, 0.5842], ["C", 0.3334, 0.9999, 0.5831], ["C", 0.1648, 0.1661, 0.5857], ["C", 0.3298, 0.4955, 0.5827], ["C", 0.5062, 0.8333, 0.5846], ["C", 0.4991, 0.3334, 0.5825], ["C", 0.6674, 0.6628, 0.5859], ["C", 0.8346, 1.0, 0.5859], ["C", 0.6642, 0.1643, 0.5866], ["C", 0.8327, 0.4993, 0.584], ["C", 0.9981, 0.8317, 0.5862], ["C", 0.9998, 0.3348, 0.5832], ["Si", 0.1682, 0.6683, 0.543], ["Si", 0.3331, 0.9995, 0.5427], ["Si", 0.1653, 0.1662, 0.5436], ["Si", 0.332, 0.4985, 0.5422], ["Si", 0.502, 0.8338, 0.5434], ["Si", 0.5, 0.3336, 0.542], ["Si", 0.6673, 0.6662, 0.5437], ["Si", 0.8335, 0.9997, 0.5441], ["Si", 0.6661, 0.1658, 0.5438], ["Si", 0.8329, 0.5003, 0.543], ["Si", 0.9992, 0.8329, 0.544], ["Si", 0.0003, 0.3333, 0.5427], ["C", 0.1667, 0.5, 0.5295], ["C", 0.3333, 0.8333, 0.5295], ["C", 0.1667, 1.0, 0.5295], ["C", 0.3333, 0.3333, 0.5295], ["C", 0.5, 0.6667, 0.5295], ["C", 0.5, 0.1667, 0.5295], ["C", 0.6667, 0.5, 0.5295], ["C", 0.8333, 0.8333, 0.5295], ["C", 0.6667, 1.0, 0.5295], ["C", 0.8333, 0.3333, 0.5295], ["C", 0.0, 0.6667, 0.5295], ["C", 0.0, 0.1667, 0.5295], ["Si", 0.1667, 0.5, 0.4881], ["Si", 0.3333, 0.8333, 0.4881], ["Si", 0.1667, 1.0, 0.4881], ["Si", 0.3333, 0.3333, 0.4881], ["Si", 0.5, 0.6667, 0.4881], ["Si", 0.5, 0.1667, 0.4881], ["Si", 0.6667, 0.5, 0.4881], ["Si", 0.8333, 0.8333, 0.4881], ["Si", 0.6667, 1.0, 0.4881], ["Si", 0.8333, 0.3333, 0.4881], ["Si", 0.0, 0.6667, 0.4881], ["Si", 0.0, 0.1667, 0.4881], ["C", 0.1667, 0.6667, 0.4744], ["C", 0.3333, 0.0, 0.4744], ["C", 0.1667, 0.1667, 0.4744], ["C", 0.3333, 0.5, 0.4744], ["C", 0.5, 0.8333, 0.4744], ["C", 0.5, 0.3333, 0.4744], ["C", 0.6667, 0.6667, 0.4744], ["C", 0.8333, 0.0, 0.4744], ["C", 0.6667, 0.1667, 0.4744], ["C", 0.8333, 0.5, 0.4744], ["C", 0.0, 0.8333, 0.4744], ["C", 0.0, 0.3333, 0.4744], ["Si", 0.1667, 0.6667, 0.4332], ["Si", 0.3333, 0.0, 0.4332], ["Si", 0.1667, 0.1667, 0.4332], ["Si", 0.3333, 0.5, 0.4332], ["Si", 0.5, 0.8333, 0.4332], ["Si", 0.5, 0.3333, 0.4332], ["Si", 0.6667, 0.6667, 0.4332], ["Si", 0.8333, 0.0, 0.4332], ["Si", 0.6667, 0.1667, 0.4332], ["Si", 0.8333, 0.5, 0.4332], ["Si", 0.0, 0.8333, 0.4332], ["Si", 0.0, 0.3333, 0.4332], ["C", 1.0, 0.5, 0.4196], ["C", 0.1667, 0.8333, 0.4196], ["C", 0.0, 0.0, 0.4196], ["C", 0.1667, 0.3333, 0.4196], ["C", 0.3333, 0.6667, 0.4196], ["C", 0.3333, 0.1667, 0.4196], ["C", 0.5, 0.5, 0.4196], ["C", 0.6667, 0.8333, 0.4196], ["C", 0.5, 1.0, 0.4196], ["C", 0.6667, 0.3333, 0.4196], ["C", 0.8333, 0.6667, 0.4196], ["C", 0.8333, 0.1667, 0.4196], ["Si", 1.0, 0.5, 0.3782], ["Si", 0.1667, 0.8333, 0.3782], ["Si", 0.0, 0.0, 0.3782], ["Si", 0.1667, 0.3333, 0.3782], ["Si", 0.3333, 0.6667, 0.3782], ["Si", 0.3333, 0.1667, 0.3782], ["Si", 0.5, 0.5, 0.3782], ["Si", 0.6667, 0.8333, 0.3782], ["Si", 0.5, 1.0, 0.3782], ["Si", 0.6667, 0.3333, 0.3782], ["Si", 0.8333, 0.6667, 0.3782], ["Si", 0.8333, 0.1667, 0.3782], ["C", 0.1667, 0.6667, 0.3645], ["C", 0.3333, 0.0, 0.3645], ["C", 0.1667, 0.1667, 0.3645], ["C", 0.3333, 0.5, 0.3645], ["C", 0.5, 0.8333, 0.3645], ["C", 0.5, 0.3333, 0.3645], ["C", 0.6667, 0.6667, 0.3645], ["C", 0.8333, 0.0, 0.3645], ["C", 0.6667, 0.1667, 0.3645], ["C", 0.8333, 0.5, 0.3645], ["C", 0.0, 0.8333, 0.3645], ["C", 0.0, 0.3333, 0.3645], ["H", 0.1667, 0.6667, 0.3411], ["H", 0.3333, 0.0, 0.3411], ["H", 0.1667, 0.1667, 0.3411], ["H", 0.3333, 0.5, 0.3411], ["H", 0.5, 0.8333, 0.3411], ["H", 0.5, 0.3333, 0.3411], ["H", 0.6667, 0.6667, 0.3411], ["H", 0.8333, 0.0, 0.3411], ["H", 0.6667, 0.1667, 0.3411], ["H", 0.8333, 0.5, 0.3411], ["H", 0.0, 0.8333, 0.3411], ["H", 0.0, 0.3333, 0.3411], ["Si", 0.0019, 0.4949, 0.9967], ["Si", 0.1634, 0.833, 0.0051], ["Si", 0.9987, 0.0163, 0.9953], ["Si", 0.1695, 0.3341, 0.9999], ["Si", 0.3361, 0.6661, 0.0003], ["Si", 0.3307, 0.168, 0.0016], ["Si", 0.4959, 0.5012, 0.0011], ["Si", 0.6678, 0.8357, 0.9989], ["Si", 0.4987, 0.0007, 0.0024], ["Si", 0.6622, 0.329, 0.0021], ["Si", 0.8219, 0.6533, 0.9961], ["Si", 0.831, 0.1655, 0.0002], ["C", 0.1652, 0.6652, 0.0122], ["C", 0.3293, 0.9989, 0.0151], ["C", 0.1674, 0.1677, 0.014], ["C", 0.3322, 0.501, 0.0157], ["C", 0.4998, 0.834, 0.0135], ["C", 0.4993, 0.3349, 0.0146], ["C", 0.667, 0.6667, 0.0126], ["C", 0.8305, 0.9995, 0.0139], ["C", 0.6654, 0.1665, 0.0151], ["C", 0.8345, 0.4967, 0.0119], ["C", 0.9929, 0.8323, 0.0078], ["C", 0.0009, 0.3328, 0.0129], ["Si", 0.1664, 0.6656, 0.0548], ["Si", 0.3325, 0.9997, 0.056], ["Si", 0.1664, 0.1672, 0.0546], ["Si", 0.3333, 0.4999, 0.0555], ["Si", 0.5007, 0.8333, 0.0548], ["Si", 0.4995, 0.3341, 0.0553], ["Si", 0.6672, 0.6668, 0.0542], ["Si", 0.8331, 0.0001, 0.0544], ["Si", 0.6672, 0.1666, 0.0555], ["Si", 0.8336, 0.4991, 0.0541], ["Si", 0.998, 0.8334, 0.0539], ["Si", 0.0003, 0.3332, 0.0542], ["C", 0.1667, 0.5, 0.0686], ["C", 0.3333, 0.8333, 0.0686], ["C", 0.1667, 1.0, 0.0686], ["C", 0.3333, 0.3333, 0.0686], ["C", 0.5, 0.6667, 0.0686], ["C", 0.5, 0.1667, 0.0686], ["C", 0.6667, 0.5, 0.0686], ["C", 0.8333, 0.8333, 0.0686], ["C", 0.6667, 1.0, 0.0686], ["C", 0.8333, 0.3333, 0.0686], ["C", 0.0, 0.6667, 0.0686], ["C", 0.0, 0.1667, 0.0686], ["Si", 0.1667, 0.5, 0.1099], ["Si", 0.3333, 0.8333, 0.1099], ["Si", 0.1667, 1.0, 0.1099], ["Si", 0.3333, 0.3333, 0.1099], ["Si", 0.5, 0.6667, 0.1099], ["Si", 0.5, 0.1667, 0.1099], ["Si", 0.6667, 0.5, 0.1099], ["Si", 0.8333, 0.8333, 0.1099], ["Si", 0.6667, 1.0, 0.1099], ["Si", 0.8333, 0.3333, 0.1099], ["Si", 0.0, 0.6667, 0.1099], ["Si", 0.0, 0.1667, 0.1099], ["C", 0.1667, 0.6667, 0.1237], ["C", 0.3333, 0.0, 0.1237], ["C", 0.1667, 0.1667, 0.1237], ["C", 0.3333, 0.5, 0.1237], ["C", 0.5, 0.8333, 0.1237], ["C", 0.5, 0.3333, 0.1237], ["C", 0.6667, 0.6667, 0.1237], ["C", 0.8333, 0.0, 0.1237], ["C", 0.6667, 0.1667, 0.1237], ["C", 0.8333, 0.5, 0.1237], ["C", 0.0, 0.8333, 0.1237], ["C", 0.0, 0.3333, 0.1237], ["Si", 0.1667, 0.6667, 0.1648], ["Si", 0.3333, 0.0, 0.1648], ["Si", 0.1667, 0.1667, 0.1648], ["Si", 0.3333, 0.5, 0.1648], ["Si", 0.5, 0.8333, 0.1648], ["Si", 0.5, 0.3333, 0.1648], ["Si", 0.6667, 0.6667, 0.1648], ["Si", 0.8333, 0.0, 0.1648], ["Si", 0.6667, 0.1667, 0.1648], ["Si", 0.8333, 0.5, 0.1648], ["Si", 0.0, 0.8333, 0.1648], ["Si", 0.0, 0.3333, 0.1648], ["C", 1.0, 0.5, 0.1785], ["C", 0.1667, 0.8333, 0.1785], ["C", 0.0, 0.0, 0.1785], ["C", 0.1667, 0.3333, 0.1785], ["C", 0.3333, 0.6667, 0.1785], ["C", 0.3333, 0.1667, 0.1785], ["C", 0.5, 0.5, 0.1785], ["C", 0.6667, 0.8333, 0.1785], ["C", 0.5, 1.0, 0.1785], ["C", 0.6667, 0.3333, 0.1785], ["C", 0.8333, 0.6667, 0.1785], ["C", 0.8333, 0.1667, 0.1785], ["Si", 1.0, 0.5, 0.2198], ["Si", 0.1667, 0.8333, 0.2198], ["Si", 0.0, 0.0, 0.2198], ["Si", 0.1667, 0.3333, 0.2198], ["Si", 0.3333, 0.6667, 0.2198], ["Si", 0.3333, 0.1667, 0.2198], ["Si", 0.5, 0.5, 0.2198], ["Si", 0.6667, 0.8333, 0.2198], ["Si", 0.5, 1.0, 0.2198], ["Si", 0.6667, 0.3333, 0.2198], ["Si", 0.8333, 0.6667, 0.2198], ["Si", 0.8333, 0.1667, 0.2198], ["C", 0.1667, 0.6667, 0.2335], ["C", 0.3333, 0.0, 0.2335], ["C", 0.1667, 0.1667, 0.2335], ["C", 0.3333, 0.5, 0.2335], ["C", 0.5, 0.8333, 0.2335], ["C", 0.5, 0.3333, 0.2335], ["C", 0.6667, 0.6667, 0.2335], ["C", 0.8333, 0.0, 0.2335], ["C", 0.6667, 0.1667, 0.2335], ["C", 0.8333, 0.5, 0.2335], ["C", 0.0, 0.8333, 0.2335], ["C", 0.0, 0.3333, 0.2335], ["H", 0.1667, 0.6667, 0.2569], ["H", 0.3333, 0.0, 0.2569], ["H", 0.1667, 0.1667, 0.2569], ["H", 0.3333, 0.5, 0.2569], ["H", 0.5, 0.8333, 0.2569], ["H", 0.5, 0.3333, 0.2569], ["H", 0.6667, 0.6667, 0.2569], ["H", 0.8333, 0.0, 0.2569], ["H", 0.6667, 0.1667, 0.2569], ["H", 0.8333, 0.5, 0.2569], ["H", 0.0, 0.8333, 0.2569], ["H", 0.0, 0.3333, 0.2569], ["Si", 0.4891, 0.3253, 0.646], ["N", 0.5329, 0.9856, 0.7358], ["O", 0.0303, 0.7407, 0.8717], ["O", 0.638, 0.5949, 0.6834], ["Si", 0.5326, 0.9991, 0.6991], ["O", 0.8586, 0.6009, 0.829], ["O", 0.6811, 0.3267, 0.8208], ["O", 0.8182, 0.1714, 0.9651], ["O", 0.6444, 0.7375, 0.9111], ["O", 0.3411, 0.3052, 0.8912], ["O", 0.7156, 0.8082, 0.7351], ["Si", 0.0246, 0.0297, 0.6724], ["N", 0.8045, 0.8017, 0.8573], ["N", 0.1929, 0.4229, 0.8647], ["Si", 0.4332, 0.9511, 0.9046], ["O", 0.2481, 0.7327, 0.6696], ["Ga", 0.8926, 0.5067, 0.6591], ["N", 0.1609, 0.3582, 0.6371], ["Si", 0.3213, 0.5012, 0.6481], ["N", 0.2601, 0.844, 0.9063], ["O", 0.1823, 0.8668, 0.6338], ["O", 0.3164, 0.8337, 0.7752], ["O", 0.504, 0.96, 0.8728], ["Ga", 0.3453, 0.0001, 0.7911], ["O", 0.8361, 0.4931, 0.7783], ["Si", 0.3419, 0.5096, 0.9509], ["O", 0.6451, 0.3551, 0.6326], ["O", 0.9927, 0.1601, 0.6789], ["O", 0.7271, 0.8752, 0.7917], ["O", 0.6352, 0.3115, 0.9648], ["Si", 0.6159, 0.4551, 0.7002], ["O", 0.1913, 0.092, 0.6801], ["Si", 0.8731, 0.6839, 0.859], ["O", 0.8765, 0.692, 0.7372], ["Si", 0.6849, 0.9838, 0.8087], ["Si", 0.9934, 0.2809, 0.6578], ["O", 0.202, 0.3677, 0.9651], ["O", 0.3401, 0.5487, 0.6817], ["N", 0.7026, 0.113, 0.7872], ["Si", 0.4597, 0.295, 0.7524], ["O", 0.7996, 0.0419, 0.8358], ["N", 0.4733, 0.3127, 0.6817], ["O", 0.3082, 0.7073, 0.7245], ["Si", 0.6583, 0.8725, 0.9293], ["O", 0.1334, 0.2099, 0.7928], ["O", 0.3639, 0.6474, 0.6303], ["Si", 0.9196, 0.1358, 0.9419], ["O", 0.8079, 0.0115, 0.9197], ["O", 0.3467, 0.183, 0.7284], ["N", 0.9453, 0.3785, 0.6798], ["Si", 0.3446, 0.142, 0.6949], ["O", 0.7852, 0.5994, 0.9611], ["Ga", 0.7682, 0.7555, 0.6643], ["O", 0.3413, 0.6509, 0.9651], ["O", 0.3866, 0.3693, 0.7707], ["Si", 0.5102, 0.2339, 0.8329], ["O", 0.4803, 0.5045, 0.9656], ["Si", 0.4148, 0.8893, 0.8428], ["Si", 0.1622, 0.7163, 0.8831], ["Si", 0.7916, 0.2945, 0.7005], ["O", 0.5233, 0.867, 0.8217], ["O", 0.5722, 0.4093, 0.9209], ["O", 0.8396, 0.65, 0.6376], ["O", 0.6736, 0.624, 0.7776], ["Si", 0.0689, 0.0381, 0.7846], ["O", 0.5146, 0.1913, 0.7682], ["Si", 0.1801, 0.523, 0.8355], ["O", 0.3984, 0.2956, 0.8218], ["O", 0.4574, 0.4626, 0.6335], ["N", 0.2558, 0.7084, 0.8497], ["O", 0.0169, 0.0887, 0.8672], ["Si", 0.4786, 0.1516, 0.9514], ["O", 0.3491, 0.1674, 0.9662], ["Si", 0.316, 0.8952, 0.6557], ["O", 0.0022, 0.9983, 0.6366], ["Si", 0.7157, 0.4572, 0.9396], ["O", 0.4975, 0.5781, 0.8682], ["O", 0.6651, 0.8348, 0.9639], ["O", 0.0187, 0.4973, 0.9613], ["O", 0.5117, 0.8461, 0.6856], ["O", 0.4567, 0.9573, 0.6332], ["Si", 0.8818, 0.8477, 0.7295], ["O", 0.4813, 0.7192, 0.7636], ["Ga", 0.0471, 0.2548, 0.8823], ["O", 0.3602, 0.1815, 0.6311], ["Si", 0.7588, 0.5617, 0.7587], ["N", 0.6133, 0.4341, 0.7363], ["O", 0.9852, 0.9577, 0.8146], ["O", 0.2038, 0.0198, 0.777], ["Si", 0.4758, 0.2758, 0.8975], ["N", 0.4137, 0.0455, 0.8284], ["Si", 0.6645, 0.6819, 0.8796], ["O", 0.744, 0.5829, 0.8827], ["O", 0.5446, 0.2768, 0.8669], ["Si", 0.3518, 0.7036, 0.6916], ["Si", 0.6454, 0.7547, 0.7678], ["O", 0.7598, 0.2656, 0.7347], ["O", 0.011, 0.5212, 0.6305], ["Si", 0.3456, 0.4602, 0.8836], ["Si", 0.2959, 0.3405, 0.8015], ["O", 0.6881, 0.8171, 0.6358], ["O", 0.8251, 0.423, 0.923], ["N", 0.9116, 0.8787, 0.6913], ["N", 0.4708, 0.131, 0.9158], ["N", 0.3838, 0.0105, 0.6851], ["Si", 0.6396, 0.1388, 0.7579], ["O", 0.7576, 0.4345, 0.6905], ["O", 0.0027, 0.461, 0.8236], ["N", 0.995, 0.2877, 0.9195], ["O", 0.8656, 0.1937, 0.6333], ["N", 0.0065, 0.0725, 0.962], ["Si", 0.9029, 0.9752, 0.8437], ["Si", 0.8472, 0.4595, 0.8136], ["O", 0.9786, 0.9769, 0.7527], ["O", 0.6742, 0.1411, 0.6856], ["O", 0.3419, 0.5196, 0.9166], ["O", 0.2709, 0.4771, 0.811], ["Si", 0.9879, 0.4431, 0.9259], ["Si", 0.4113, 0.8133, 0.7513], ["O", 0.0807, 0.5586, 0.9012], ["O", 0.4917, 0.0255, 0.9679], ["O", 0.5289, 0.9039, 0.9251]]}, "definitions": "The barrier for holes is the channel's valence edge less the insulator's, and that for electrons is the insulator's conduction edge less the channel's. By our own rule, the glass's valence edge passes over one filled level for every 20 anions, which in oxides usually puts it 0.2 to 0.7 eV under the highest, and with nitrogen can put it further. Its conduction edge passes over up to as many empty levels that are spread over fewer than ten atoms.", "run_times": ["r²SCAN and HSE06 on the channel's crystal (8 atoms): 8 s on 16 vCPUs (Intel Xeon).", "melt, quench and vibrations of the glass with PET-MAD, 6 runs (119 atoms): 2,761 to 3,071 s each on 4 vCPUs (AMD EPYC).", "r²SCAN relaxation of the glass in the DFT code, 5 runs (119 atoms): 201 to 391 s each on 16 vCPUs (Intel Xeon).", "levels of the glass in the DFT code, once with HSE06 and twice with dielectric-dependent PBE0, 5 runs (119 atoms): 186 to 902 s each on 16 vCPUs (AMD EPYC, Intel Xeon).", "r²SCAN relaxation of the glass in the DFT code, with no result: 1,004 s on 16 vCPUs (Intel Xeon).", "melt and quench of the insulator on the channel with PET-MAD, 10 runs (290 atoms): 776 to 1,703 s each on 16 vCPUs (AMD EPYC, Intel Xeon).", "r²SCAN relaxation of the stack in the DFT code, 10 runs (386 atoms): 188 to 549 s each on 16 vCPUs (Intel Xeon)."]}